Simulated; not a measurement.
{"material": "amorphous Hf₄₉Al₂₄Si₁₅Sc₁₂ oxynitride with 28% N", "family": "amorphous high-κ oxides", "design": {"base": "Hf", "second": "Si", "second_percent": 15, "third": "Al", "third_percent": 24, "fourth": "Sc", "fourth_percent": 12, "nitrogen": 28}, "nominal_atomic_percent": {"Al": 9.24, "Hf": 18.87, "N": 17.22, "O": 44.27, "Sc": 4.62, "Si": 5.78}, "method": "One cell of this glass, which learned potentials quenched from the melt and DFT then relaxed. One cell's values scatter about the glass's. Springs kept the hot anions from pairing. So fast a quench leaves more disorder than a real glass has, and the composition may really crystallise or unmix. VASP then calculated the cells in r²SCAN+rVV10 at one k-point, without spin. A cell counts as relaxed if no force is over 0.15 eV/Å. A learned potential proposes how the ions follow a strain or a field, and directions in which it slides are pinned. That can leave one cell's modulus a fifth too high. The moduli are Voigt's averages, an upper bound. Neighbours are counted within 1.32 times the cation's usual distance to its three nearest anions, and their means are over the cations. The mean bond length averages each kind of bond's median. The formation energy is from the elements' crystals and molecules, whose runs had their own cutoff and k-meshes, with no correction. The electrons' responses are plain r²SCAN's. The spectrum is of independent electrons on a finer mesh, with the empty bands raised by HSE06's shift. Tauc's line is fitted where α is 30,000 to 200,000 per cm, and no gap is given where it ends well below the cells' lowest transitions. The index is at 633 nm, from ε∞ in a finite field, with that spectrum's dispersion.", "check_against_measurements": {"summary": "Against measurements on dense films and bulk glasses of oxides and oxynitrides, this method's mean error, and its root-mean-square error in a change, were: density 1% low and 5% (45 cases); Young's modulus 18% low and 21% (29 cases); index 1% high and 3% (34 cases); dielectric constant κ 3% low and 37% (76 cases); Tauc gap 13% low and 23% (31 cases, and 1 with no value). Over amorphous materials of all sorts, they were 1% high and 2% for 50 bond lengths, and 1% high and 13% for 53 coordination numbers. No formation energy or thermal conductivity was compared.", "properties": {"density": {"bar": "met", "least_change_taken_as_resolved": "12%"}, "Young's modulus": {"bar": "missed, with an error in a change of 21% (23% among films), against a bar of 11% and 64% for predicting no change", "least_change_taken_as_resolved": "26%"}, "refractive index": {"bar": "missed, with an error in a change of 4.1% among films, against a bar of 3.5% and 19% for predicting no change", "least_change_taken_as_resolved": "7%"}, "dielectric constant κ": {"bar": "missed, with an error in a change of 37% (45% among films), against a bar of 15% and 90% for predicting no change", "least_change_taken_as_resolved": "57%"}, "Tauc gap": {"bar": "missed, with an error in a change of 23%, against a bar of 9% and 39% for predicting no change", "least_change_taken_as_resolved": "26%"}, "mean bond length": {"bar": "missed, with an error in a change of 2.7% among films, against a bar of 2% and 22% for predicting no change", "least_change_taken_as_resolved": "4%"}, "mean coordination number": {"bar": "missed, with an error in a change of 13% (15% among films), against a bar of 10% and 69% for predicting no change", "least_change_taken_as_resolved": "17%"}}}, "atoms_in_the_cell": {"Al": 9, "Hf": 19, "N": 17, "O": 44, "Sc": 4, "Si": 6}, "density_g_per_cm3": 6.934, "youngs_modulus_gpa": 164.472, "mean_coordination": 5.421, "mean_bond_length_angstrom": 2.023, "formation_energy_ev_per_atom": -2.92, "static_dielectric_constant": 15.444, "refractive_index": 2.114, "tauc_gap_ev": 4.331, "bulk_modulus_gpa": 138.049, "shear_modulus_gpa": 63.189, "electronic_dielectric_constant": 4.307, "hse06_gap_between_levels_at_gamma_ev": 4.08, "failures": [], "structure_from_the_learned_potential": {"cubic_cell_side_angstrom": 10.571, "positions_angstrom": {"Al": [[7.607, 8.571, 4.928], [8.229, 10.033, 7.416], [4.718, 5.933, 6.886], [1.812, 4.073, 3.928], [8.566, 5.842, 3.984], [9.911, 1.022, 8.51], [1.104, 1.004, 10.519], [9.635, 7.67, 6.512], [10.186, 10.3, 4.928]], "Hf": [[6.938, 3.049, 9.146], [7.81, 5.725, 7.159], [9.55, 2.924, 1.472], [4.929, 7.826, 9.309], [9.412, 9.887, 1.986], [1.512, 8.553, 0.488], [9.213, 8.19, 9.878], [3.947, 0.367, 0.737], [1.12, 1.898, 6.14], [8.393, 2.433, 5.754], [10.328, 5.98, 1.592], [5.071, 2.707, 6.407], [10.416, 4.228, 8.881], [6.573, 8.348, 1.934], [2.012, 0.619, 3.268], [3.827, 6.362, 1.554], [7.064, 5.316, 1.051], [1.528, 6.692, 7.982], [3.186, 0.648, 8.338]], "N": [[7.829, 9.324, 0.599], [10.187, 5.824, 7.294], [5.205, 1.622, 8.146], [5.773, 6.999, 0.463], [8.833, 4.417, 5.257], [3.083, 5.328, 3.502], [9.977, 1.501, 4.924], [0.627, 7.563, 9.504], [5.802, 0.148, 1.79], [8.166, 6.923, 5.465], [7.007, 1.105, 9.921], [8.513, 1.168, 1.79], [10.429, 3.181, 7.06], [8.983, 9.396, 5.915], [0.98, 7.86, 6.194], [4.747, 9.932, 9.594], [2.819, 2.071, 10.112]], "O": [[2.045, 2.396, 4.311], [4.205, 4.31, 7.297], [0.108, 4.377, 0.304], [0.344, 9.86, 3.351], [3.107, 1.925, 6.699], [2.674, 9.884, 1.863], [8.015, 9.145, 3.307], [3.587, 6.952, 7.814], [1.138, 4.914, 5.295], [10.287, 2.091, 9.864], [9.375, 9.935, 8.732], [10.244, 6.489, 3.591], [4.618, 8.108, 2.788], [6.583, 1.676, 5.122], [3.232, 4.802, 0.486], [8.419, 4.446, 8.715], [0.77, 4.09, 2.539], [6.594, 9.733, 7.837], [5.183, 5.783, 5.198], [7.428, 6.669, 2.704], [8.781, 4.665, 2.404], [3.591, 1.848, 2.223], [5.867, 8.884, 4.941], [3.095, 8.322, 4.848], [2.264, 10.243, 9.989], [1.809, 4.804, 8.653], [8.539, 7.577, 8.062], [7.877, 3.491, 0.426], [3.1, 9.545, 7.222], [1.8, 6.996, 1.959], [1.488, 10.429, 5.365], [5.408, 5.052, 2.467], [5.613, 4.209, 9.967], [0.076, 10.135, 0.358], [6.798, 3.677, 7.026], [0.945, 1.633, 1.679], [4.006, 10.568, 4.096], [8.668, 6.322, 0.241], [8.446, 1.315, 7.505], [1.005, 0.825, 7.898], [4.783, 3.295, 4.368], [10.172, 8.006, 1.323], [3.308, 7.615, 10.491], [6.06, 6.523, 7.879]], "Sc": [[5.363, 1.409, 3.439], [3.661, 3.898, 9.263], [2.326, 3.236, 1.291], [1.559, 6.83, 4.141]], "Si": [[2.157, 9.056, 6.044], [4.669, 4.877, 3.945], [4.476, 8.975, 4.176], [10.297, 4.616, 6.1], [5.981, 0.273, 8.86], [7.253, 0.421, 0.86]]}}, "structure_relaxed_by_dft": {"cubic_cell_side_angstrom": 10.565, "positions_angstrom": {"Al": [[7.605, 8.551, 4.92], [8.219, 9.995, 7.426], [4.709, 5.941, 6.874], [1.815, 4.068, 3.926], [8.561, 5.831, 3.973], [9.895, 1.025, 8.495], [1.103, 1.012, 10.499], [9.626, 7.647, 6.513], [10.19, 10.267, 4.937]], "Hf": [[6.938, 3.047, 9.133], [7.793, 5.719, 7.153], [9.544, 2.924, 1.475], [4.934, 7.842, 9.288], [9.419, 9.885, 1.993], [1.52, 8.555, 0.487], [9.208, 8.196, 9.877], [3.937, 0.374, 0.749], [1.13, 1.901, 6.15], [8.404, 2.422, 5.748], [10.335, 5.983, 1.582], [5.07, 2.712, 6.398], [10.392, 4.223, 8.884], [6.575, 8.345, 1.935], [2.003, 0.62, 3.274], [3.834, 6.372, 1.538], [7.07, 5.31, 1.045], [1.521, 6.68, 7.977], [3.194, 0.643, 8.34]], "N": [[7.831, 9.332, 0.603], [10.176, 5.82, 7.283], [5.227, 1.605, 8.117], [5.772, 6.999, 0.45], [8.84, 4.404, 5.23], [3.082, 5.321, 3.469], [9.987, 1.476, 4.922], [0.617, 7.545, 9.501], [5.793, 0.132, 1.806], [8.162, 6.907, 5.461], [6.988, 1.116, 9.943], [8.5, 1.179, 1.814], [10.396, 3.167, 7.053], [8.976, 9.374, 5.921], [0.971, 7.857, 6.181], [4.734, 9.945, 9.602], [2.821, 2.081, 10.106]], "O": [[2.05, 2.392, 4.315], [4.207, 4.319, 7.285], [0.121, 4.376, 0.305], [0.356, 9.823, 3.364], [3.108, 1.942, 6.718], [2.665, 9.879, 1.875], [8.03, 9.124, 3.306], [3.572, 6.942, 7.802], [1.144, 4.906, 5.298], [10.271, 2.103, 9.849], [9.373, 9.932, 8.734], [10.243, 6.487, 3.58], [4.605, 8.105, 2.77], [6.579, 1.683, 5.114], [3.217, 4.812, 0.476], [8.405, 4.465, 8.726], [0.763, 4.082, 2.545], [6.593, 9.686, 7.886], [5.17, 5.785, 5.185], [7.422, 6.661, 2.704], [8.772, 4.665, 2.396], [3.597, 1.847, 2.224], [5.864, 8.879, 4.921], [3.095, 8.314, 4.843], [2.269, 10.24, 9.994], [1.791, 4.789, 8.638], [8.532, 7.572, 8.065], [7.886, 3.486, 0.417], [3.099, 9.527, 7.227], [1.802, 7.003, 1.958], [1.496, 10.426, 5.376], [5.414, 5.045, 2.453], [5.608, 4.208, 9.949], [0.082, 10.135, 0.357], [6.796, 3.687, 7.021], [0.939, 1.632, 1.672], [3.998, 10.565, 4.095], [8.672, 6.327, 0.251], [8.421, 1.301, 7.505], [1.004, 0.828, 7.907], [4.775, 3.298, 4.356], [10.174, 8.015, 1.314], [3.312, 7.624, 10.47], [6.05, 6.53, 7.863]], "Sc": [[5.36, 1.408, 3.44], [3.645, 3.919, 9.254], [2.325, 3.246, 1.295], [1.552, 6.836, 4.117]], "Si": [[2.156, 9.046, 6.043], [4.662, 4.877, 3.926], [4.466, 8.971, 4.16], [10.286, 4.608, 6.095], [5.981, 0.271, 8.875], [7.245, 0.43, 0.882]]}}, "run_times": ["melt and quench on the learned potential PET-MAD-S 1.6 (with VASP's single points, to correct its pressure), 6 runs (99 to 104 atoms): 7,263 to 8,139 s each on 4 vCPUs (AMD EPYC).", "r²SCAN+rVV10 relaxation in VASP, 6 runs (99 to 104 atoms): 390 to 2,271 s each on 16 vCPUs (AMD EPYC, Intel Xeon).", "r²SCAN response to a field in VASP, 4 runs (99 to 101 atoms): 1,252 to 2,472 s each on 16 vCPUs (AMD EPYC, Intel Xeon).", "r²SCAN+rVV10 force constants in VASP, 4 runs (99 to 101 atoms): 479 to 1,151 s each on 16 vCPUs (AMD EPYC).", "r²SCAN+rVV10 elastic constants in VASP, 6 runs (99 to 104 atoms): 941 to 1,396 s each on 16 vCPUs (AMD EPYC, Intel Xeon).", "HSE06 levels in VASP, 4 runs (99 to 101 atoms): 167 to 349 s each on 16 vCPUs (AMD EPYC).", "r²SCAN optical spectrum in VASP, 4 runs (99 to 101 atoms): 553 to 925 s each on 16 vCPUs (AMD EPYC, Intel Xeon)."]}